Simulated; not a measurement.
{"formula": "La4SiAs2", "space_group": "I-42d", "property": "surface energy and work function", "of": {"face": "(1 1 0)", "terminations": ["Si, with LaAs at 0.79 Å beneath it as cut", "LaAs, with 2 La at 0.84 Å beneath it as cut"]}, "method": {"name": "r²SCAN+rVV10 on a slab", "program": "dft", "known_error": "In our r²SCAN tests, work functions were 0.2 eV too low on average and up to 0.7 (37 faces of 16 crystals), and five elements' mean surface energies within 21% of measurement; compounds' are untested."}, "notes": ["The surface stress is rough: in our test on one face of a metal, it went from 0.8 to 1.9 N/m with the mesh and the thickness.", "The slab's two sides differ, so its energy and stress are their means, and any pair of numbers is in the order of the terminations.", "The slab is bare and stoichiometric. A learned potential (PET-OMat) chose its cut and starting positions, from which r²SCAN+rVV10 relaxed it, with its middle held. A reconstruction may have been missed, and no other thickness was tried."], "values": {"mean_surface_energy_J_per_m2": 1.17, "work_function_eV": [3.52, 2.9], "mean_tensile_surface_stress_averaged_over_directions_N_per_m": 0.1, "outer_atoms_move_out_from_slab_middle_A": [{"Si": -0.32}, {"As": -0.13, "La": -0.08}]}, "structure": {"cell": {"a": 9.215, "c": 9.225}, "sites": [["La", "16e", 0.0662, 0.1828, 0.3056], ["Si", "4a", 0, 0, 0], ["As", "8d", 0.3753, 0.25, 0.125]], "relaxed_in": "r²SCAN+rVV10", "starting_structure": "a guess, made by putting other elements into another crystal's structure, and relaxing or resizing it with learned potentials", "slab": {"atoms": 28, "thickness_A": 13.0, "surface_cell": {"a": 7.98, "b": 7.98, "gamma": 109.4}}}, "ground_state": {"method": "r²SCAN+rVV10", "program": "dft", "energy_above_hull_meV_per_atom": 13, "magnetic_order": "none"}, "notes_on_the_results": {"notes": ["The cut breaks 13.3 La–As (3.03 to 3.36 Å), 10.0 La–La (3.58 to 3.99 Å) and 6.7 La–Si (3.03 to 3.34 Å) bonds per nm², for the two new faces together.", "Another cut of this face gives 1.17 J/m², as the mean of its two sides."]}, "run_times": {"this_property": ["The learned potential PET-OMat, first guess at the structure, which DFT may not use (14 atoms): 10 s on 4 vCPUs (AMD EPYC).", "The learned potential PET-OMat, screening and relaxations of candidate slabs, 3 runs (at most 112 atoms): from 40 s (1 face) to 4.3 min (12 faces) on 16 vCPUs, summing to 6.0 min.", "r²SCAN+rVV10 relaxation in a fixed cell, 6 runs (cell with vacuum): from 59 s (28 atoms, 25 k-points, 6 steps) to 8.8 min (56 atoms, 15 k-points, 7 steps) on 16 vCPUs, summing to 22 min.", "r²SCAN+rVV10 single point, 11 runs: from 34 s (14 atoms, 490 k-points) to 6.4 min (56 atoms, 28 k-points, cell with vacuum) on 16 vCPUs, summing to 29 min.", "Together these used 15 vCPU-hours.", "These runs were for 6 cuts of its faces together."]}}